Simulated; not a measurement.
{"formula": "InGa3O6", "space_group": "P-1", "property": "electronic permittivity and Born charges", "method": {"name": "HSE06 perturbation theory, with the ions held, on the structure from r²SCAN", "program": "dft", "known_error": "In our tests of HSE06 on 19 crystals without moments, the electronic permittivity was typically 2% from the measured one, and at worst 35% too low."}, "notes": ["Those differ slightly, which adds to the error of any difference between the runs, and can by itself fail a check.", "The indices and the reflectance, at normal incidence, hold well below the gap and above the vibrations, and the polarisability is by Clausius and Mossotti's relation. A single permittivity is a mean over directions, and the single index and the reflectance follow from the mean electronic permittivity. The principal indices are listed lowest first, and the birefringence is their spread.", "Tensors have x along a and y in the plane of a and b, and a Born tensor is that of the atom at its site's listed position, with a row for each direction of the field. An element's sites are numbered in the structure's order.", "The structure's stability wasn't tested in HSE06.", "The remaining notes are on the crystal's structure and ground state.", "The gap in r²SCAN is typically 20 to 30% too narrow, by our tests."], "values": {"electronic_permittivity": 3.64, "refractive_index": 1.91, "principal_refractive_indices": [1.88, 1.906, 1.935], "birefringence": 0.055, "reflectance_below_the_gap": 0.097, "electronic_polarisability_Å3_per_formula_unit": 12.7, "electronic_permittivity_tensor": [[3.75, 0.01, 0], [0.01, 3.54, -0.02], [0, -0.02, 3.63]], "born_charges_e": [{"site": "In", "mean": 3.3, "tensor": [[3.47, 0.03, 0], [0.02, 3.26, -0.34], [0.01, -0.21, 3.17]]}, {"site": "Ga1", "mean": 2.9, "tensor": [[2.97, -0.02, 0.04], [-0.01, 2.64, 0.31], [-0.08, 0.16, 3.09]]}, {"site": "Ga2", "mean": 2.93, "tensor": [[2.97, 0.02, -0.03], [0, 2.71, 0.29], [0.08, 0.19, 3.1]]}, {"site": "Ga3", "mean": 3.34, "tensor": [[3.49, -0.02, -0.01], [-0.01, 3.3, -0.31], [-0.02, -0.18, 3.22]]}, {"site": "O1", "mean": -2.18, "tensor": [[-1.98, 0.02, 0.05], [0.02, -2.25, -0.24], [0.09, -0.25, -2.31]]}, {"site": "O2", "mean": -2.01, "tensor": [[-2.41, 0.03, -0.01], [0, -2.16, 0.15], [-0.01, 0.16, -1.45]]}, {"site": "O3", "mean": -2.04, "tensor": [[-2.1, 0.02, 0.09], [0, -1.45, 0.08], [0.06, 0.06, -2.55]]}, {"site": "O4", "mean": -2.04, "tensor": [[-2.12, -0.02, -0.09], [0, -1.45, 0.08], [-0.06, 0.04, -2.53]]}, {"site": "O5", "mean": -2.02, "tensor": [[-2.31, -0.04, 0.01], [-0.01, -2.31, 0.19], [0.01, 0.24, -1.43]]}, {"site": "O6", "mean": -2.19, "tensor": [[-1.97, -0.02, -0.05], [-0.02, -2.3, -0.21], [-0.08, -0.2, -2.29]]}]}, "structure": {"cell": {"a": 6.289, "b": 6.498, "c": 6.677, "alpha": 72, "beta": 61.95, "gamma": 75.79}, "sites": [["In", "2i", 0.0768, 0.3118, 0.195], ["Ga", "2i", 0.1081, 0.1729, 0.7089], ["Ga", "2i", 0.4052, 0.8117, 0.2941], ["Ga", "2i", 0.4222, 0.6883, 0.8169], ["O", "2i", 0.0628, 0.6664, 0.0614], ["O", "2i", 0.1295, 0.9665, 0.2635], ["O", "2i", 0.2392, 0.3233, 0.4042], ["O", "2i", 0.3013, 0.6778, 0.6035], ["O", "2i", 0.3683, 0.0101, 0.7688], ["O", "2i", 0.4555, 0.3527, 0.9321]], "relaxed_in": "r²SCAN", "starting_structure": "an ordered model of a disordered alloy, made by putting other elements into a structure from the Materials Project or the Crystallography Open Database and relaxing it with the learned potential PET-OMat"}, "ground_state": {"method": "r²SCAN", "program": "dft", "energy_above_hull_meV_per_atom": 12, "magnetic_order": "none"}, "run_times": {"this_property": ["HSE06 single point (20 atoms, 3×3×3 k-mesh): 17 s on 16 vCPUs (AMD EPYC).", "HSE06 DFPT permittivity and Born charges with their ground state (20 atoms, 3×3×3 k-mesh): 12 min on 16 vCPUs (AMD EPYC).", "HSE06 DFPT permittivity and Born charges with their ground state (20 atoms, 100 k-points): 16 min on 32 vCPUs (AMD EPYC).", "r²SCAN DFPT permittivity and Born charges with their ground state (20 atoms, 3×3×3 k-mesh): 59 s on 16 vCPUs (AMD EPYC).", "r²SCAN DFPT permittivity and Born charges with their ground state (20 atoms, 80 k-points, 80-point k-mesh for the density and further k-points of its own for the field's response): 96 s on 16 vCPUs (AMD EPYC).", "Together these used 13 vCPU-hours."]}}